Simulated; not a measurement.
{"formula": "CuFeS2", "space_group": "I-42d", "property": "sound speeds, the Debye temperature, and rough estimates of the thermal conductivity", "method": {"name": "Christoffel's equation for sound, starting from the crystal as relaxed in BEEF-vdW", "program": "VASP 6.6.1", "run_in": "BEEF-vdW", "by_quantity": ["Debye temperature, longitudinal speed of sound, transverse speed of sound: BEEF-vdW, from the elastic constants"], "in_general": "The elastic constants, from strained cells in the ground state's own method, give the speeds and the Debye temperature. Cahill's model gives the conductivity of a glass, and Slack's formula a rough one for the crystal, with no scattering calculated and the anharmonicity guessed from Poisson's ratio. In our test on 51 measured crystals, with r²SCAN's elastic constants, Slack's was typically off by a factor of 2.6, either way. The ground state's own program gives the stresses. Our own scripts fit the elastic constants to them, and apply the published formulas."}, "values": {"longitudinal_sound_speed_of_a_polycrystal_in_km/s": 4.99, "shear_sound_speed_of_a_polycrystal_in_km/s": 2.42, "Debye_mean_of_the_sound_speeds_in_km/s": 2.71, "highest_sound_speed_in_any_direction_in_km/s": 5.21, "lowest_sound_speed_in_any_direction_in_km/s": 1.99, "acoustic_impedance_of_a_polycrystal_in_MRayl": 20.5, "Debye_temperature_from_the_elastic_constants_in_K": 304, "least_lattice_thermal_conductivity_at_300_K_by_Cahill's_model_in_W/(m_K)": 0.72, "lattice_thermal_conductivity_at_300_K_by_Slack's_formula_in_W/(m_K)": 1.9}, "structure": {"cell": {"a": 5.32, "c": 10.496}, "sites": [["Cu", "4a", 0, 0, 0], ["Fe", "4b", 0, 0, 0.5], ["S", "8d", 0.2604, 0.25, 0.125]], "relaxed_in": "BEEF-vdW", "starting_structure": "a measured one from the Crystallography Open Database"}, "notes_on_the_results": {"notes": ["Sound, from the elastic constants by VASP's BEEF-vdW: in a polycrystal 4.99 km/s lengthwise and 2.42 in shear, from a bulk modulus of 70.2 GPa, a shear modulus of 24.1 GPa and a density of 4.10 g/cm³. Its acoustic impedance is 20.5 MRayl.", "The three waves' speeds in km/s are 4.76, 2.75 and 2.74 along a; 4.69, 2.75 and 2.75 along c. Over all directions they range from 1.99 to 5.21.", "Debye temperature: 304 K, from a mean speed of 2.71 km/s, which is over the single crystal's directions and weights the slowest waves most.", "Cahill's model gives 0.72 W/(m K) at 300 K for the conductivity that its lattice would have as a glass, which is roughly the least that it could have.", "Slack's formula gives 1.9 W/(m K) at 300 K, for 8 atoms in the primitive cell and a Grüneisen parameter of 2.10, which is only guessed from Poisson's ratio, 0.35. No scattering of phonons was calculated."]}, "run_times": {"this_calculation": ["The learned potential PET-OMat, finite-difference Hessian to precondition DFT's relaxation, 5 runs (8 atoms): 8 to 10 s each on 4 vCPUs (Intel Xeon), summing to 44 s.", "VASP, BEEF-vdW relaxation in a fixed cell for the elastic constants, 5 runs (8 atoms, 13×13×13 k-mesh, spin-polarised): from 16 min (2 steps) to 2.1 h (4 steps) on 16 vCPUs (AMD EPYC), summing to 6.1 h.", "Together these used 98 vCPU-hours."]}}